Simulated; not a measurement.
{"material": "amorphous Zr₀.₈Ga₀.₂O₁.₉ on monolayer MoS₂", "family": "amorphous insulators on monolayer channels", "design": {"channel": "MoS2", "host": "Zr", "guest": "Ga", "share": 0.2, "nitrogen": 0}, "what": "one periodic stack of amorphous Zr₀.₈Ga₀.₂O₁.₉ and monolayer MoS₂, with two interfaces", "formula": "Ga8Mo12Zr32H8O80S24", "method": "A stack is periodic, with one perfect trigonal prismatic sheet of 12 formula units between the two faces of a film of the insulator. The film was melted and quenched alone by the learned potential PET-MAD, with every mass set to 25 u, and four hydrogens on each face, which extra anions balance (two H₂O in an oxide). Restraints kept it within 21 Å, the anions apart, and each hydrogen on an anion near its face. That potential, with D3's dispersion, laid the sheet on the film and set the stack's height. Then r²SCAN+rVV10 relaxed its atoms for up to about eight steps at Γ, and r²SCAN at one other k-point lined up the sheet and the film's middle by the potentials at their atoms. The insulator's edges are medians over 6 cells of the glass alone, which PET-MAD quenched and r²SCAN relaxed. They are from PBE0 with 1/ε∞ of exact exchange, in one snapshot of PET-MAD's zero-point and 300 K vibrations. The sheet is cut from the 2H crystal, as r²SCAN+rVV10 relaxes that. Its edges are the free sheet's in HSE06, each moved as spin–orbit coupling moves r²SCAN's. The code is our DFT code, but for the crystal, the spin–orbit shifts and the glass's ε∞, which are VASP's.", "check_against_measurements": {"summary": "This method failed its check, against 20 barriers for holes by photoemission on MoS₂ and WS₂ of one or more layers. A change of insulator was 1.31 eV off (root mean square), where 0.5 was allowed and predicting no change gives 1.28. The values were 1.0 eV off, and the worst, one each of TiO₂ and ZnO, 2.5 eV. Three changes of channel on silica were 0.95 eV off, against 0.57. Six conduction edges by internal photoemission were from 0.4 eV too low to 1.4 eV too high. These figures are from before hydrogen was tethered to the anions in the melt. The channel's gap, which the barrier for electrons subtracts, is unchecked, as are the density, the permittivity and the bonds.", "properties": {}}, "caveats": ["The barriers rest on the dipoles of the film's faces, which the potential and the assumed amount of hydrogen set, and the standard errors leave that out. The potential feels no long-range field, and nothing keeps a film unpolarised. So a stack's barriers are for the film's middle, between faces whose own can differ by 2 eV. An insulator that is grown on a sheet may meet it quite differently, and its screening of the sheet's gap isn't included.", "A stack has a gap if r²SCAN gives it over 0.3 eV at its one k-point. The others are averaged in, and the mean is unsound if they are the majority.", "By our own rule, a cell is partly crystallised if its cations' strongest Bragg peak is over half a perfect crystal's. Glassy ones have 0.15 to 0.4 of it, and some lie between.", "The hybrid's gaps of these glasses can miss those of real films by about 2 eV either way. Silica's is 9.9 eV against a measured 8.9 (Afanas'ev and Stesmans, 2000).", "The quick quench leaves defects in some films, such as molecules of water, or silicon with under four anions."], "against_photoemission": "This very pair wasn't compared. In the check's ZrO₂ on monolayer MoS₂, the barrier for holes is 1.51 eV below one group's measured value. In the check's ZrO₂ on multilayer MoS₂, the barrier for holes is 0.23 eV above one group's measured value. Those two groups' measurements conflict by about 1.7 eV, once the calculated change with thickness is allowed for. This design may miss by another amount.", "this_stack": {"electron_barrier_ev": 1.796, "hole_barrier_ev": 1.649, "r2scan_gap_at_one_k_point_ev": 2.1}, "mean_of_all_stacks": {"electron_barrier_ev": 1.73, "hole_barrier_ev": 1.715, "percent_with_a_gap": 100.0}, "partly_crystallised": false, "strongest_bragg_peak_of_the_cations": 0.273, "closest_pair_across_without_hydrogen": {"atoms": "S–O", "angstrom": 2.85}, "hydrogens_on_no_anion": 0, "oxygens_with_two_or_more_hydrogens": 0, "quench_ps": 14.1, "structure_from_learned_potential": {"lattice_angstrom": [[11.0, 0.0, 0.0], [-5.5, 9.526, 0.0], [0.0, 0.0, 23.301]], "sites_fractional": [["Mo", 0.1742, 0.6568, 0.0633], ["S", 0.8416, 0.3224, 0.9954], ["S", 0.8413, 0.3233, 0.1291], ["Mo", 0.3429, 0.9909, 0.0631], ["S", 0.0092, 0.6574, 0.9958], ["S", 0.0071, 0.6567, 0.1295], ["Mo", 0.1746, 0.1583, 0.0629], ["S", 0.8412, 0.8248, 0.9966], ["S", 0.8413, 0.8234, 0.1297], ["Mo", 0.3402, 0.49, 0.0637], ["S", 0.0071, 0.1568, 0.9964], ["S", 0.0082, 0.1581, 0.13], ["Mo", 0.5077, 0.8239, 0.0643], ["S", 0.1743, 0.4905, 0.9966], ["S", 0.1729, 0.4901, 0.1302], ["Mo", 0.5064, 0.3222, 0.0623], ["S", 0.1754, 0.9912, 0.9965], ["S", 0.1752, 0.9906, 0.1288], ["Mo", 0.6739, 0.6576, 0.0627], ["S", 0.3409, 0.3249, 0.996], ["S", 0.3416, 0.3237, 0.1299], ["Mo", 0.8413, 0.9908, 0.0636], ["S", 0.5055, 0.6578, 0.9976], ["S", 0.5077, 0.6563, 0.1307], ["Mo", 0.675, 0.157, 0.0628], ["S", 0.3419, 0.8232, 0.9969], ["S", 0.3402, 0.8239, 0.1303], ["Mo", 0.8431, 0.4893, 0.062], ["S", 0.5086, 0.1574, 0.9961], ["S", 0.5089, 0.1583, 0.1295], ["Mo", 0.0074, 0.8228, 0.0627], ["S", 0.6745, 0.4899, 0.9961], ["S", 0.6755, 0.4892, 0.1266], ["Mo", 0.0072, 0.3231, 0.0629], ["S", 0.6743, 0.9893, 0.997], ["S", 0.6754, 0.9919, 0.1304], ["Zr", 0.5213, 0.165, 0.8091], ["O", 0.4867, 0.7923, 0.509], ["O", 0.7062, 0.6491, 0.7823], ["Zr", 0.0399, 0.6951, 0.5497], ["Zr", 0.8844, 0.0214, 0.6984], ["O", 0.8387, 0.7174, 0.323], ["Zr", 0.2438, 0.8656, 0.8016], ["Zr", 0.5967, 0.8526, 0.5954], ["O", 0.6616, 0.7905, 0.3693], ["O", 0.3106, 0.0792, 0.6433], ["Zr", 0.1331, 0.3107, 0.6341], ["O", 0.965, 0.232, 0.7018], ["Zr", 0.0889, 0.9479, 0.6403], ["O", 0.8522, 0.8826, 0.4555], ["O", 0.0759, 0.8486, 0.4122], ["O", 0.047, 0.4282, 0.8003], ["Zr", 0.0418, 0.8836, 0.3322], ["O", 0.1067, 0.0934, 0.7051], ["O", 0.8718, 0.6815, 0.5004], ["O", 0.8583, 0.43, 0.2507], ["O", 0.0278, 0.3737, 0.4198], ["O", 0.5551, 0.2684, 0.3137], ["O", 0.634, 0.523, 0.6604], ["O", 0.6109, 0.507, 0.3623], ["O", 0.8369, 0.1621, 0.262], ["O", 0.7571, 0.949, 0.7635], ["O", 0.2155, 0.7172, 0.7403], ["O", 0.0838, 0.1287, 0.5988], ["O", 0.8778, 0.56, 0.3848], ["O", 0.4057, 0.6353, 0.6089], ["O", 0.5293, 0.9873, 0.3128], ["O", 0.6718, 0.3306, 0.5653], ["O", 0.5918, 0.6474, 0.4606], ["O", 0.1265, 0.5753, 0.5865], ["O", 0.5227, 0.325, 0.8505], ["Ga", 0.3452, 0.8646, 0.3365], ["Zr", 0.0773, 0.4021, 0.5115], ["O", 0.4358, 0.8595, 0.6514], ["O", 0.9675, 0.5068, 0.5013], ["Zr", 0.4572, 0.5497, 0.6854], ["O", 0.172, 0.8104, 0.6263], ["O", 0.2683, 0.7154, 0.8509], ["O", 0.6543, 0.8287, 0.2585], ["O", 0.2269, 0.495, 0.6961], ["Zr", 0.7471, 0.2108, 0.5987], ["O", 0.8411, 0.5065, 0.7467], ["O", 0.0416, 0.7868, 0.8118], ["Zr", 0.8825, 0.3334, 0.7525], ["Ga", 0.3326, 0.7634, 0.4611], ["O", 0.453, 0.6822, 0.7518], ["O", 0.0786, 0.9105, 0.5536], ["Zr", 0.2438, 0.0205, 0.4455], ["O", 0.9211, 0.8071, 0.7034], ["O", 0.3321, 0.3485, 0.6507], ["O", 0.3354, 0.4928, 0.8478], ["O", 0.0827, 0.2861, 0.3196], ["Zr", 0.7044, 0.5355, 0.5482], ["Zr", 0.566, 0.889, 0.7291], ["O", 0.6868, 0.027, 0.4015], ["Zr", 0.2212, 0.5049, 0.3694], ["O", 0.969, 0.1865, 0.4878], ["Zr", 0.9567, 0.0092, 0.5297], ["Zr", 0.0502, 0.1779, 0.4073], ["Zr", 0.7282, 0.9767, 0.318], ["O", 0.2295, 0.3973, 0.5562], ["O", 0.3026, 0.0688, 0.7756], ["O", 0.6639, 0.2191, 0.4589], ["Zr", 0.3611, 0.98, 0.5813], ["O", 0.6443, 0.5248, 0.2507], ["Zr", 0.8436, 0.3987, 0.4331], ["O", 0.7747, 0.314, 0.6715], ["O", 0.1855, 0.0998, 0.3614], ["O", 0.1978, 0.8606, 0.3022], ["Zr", 0.6007, 0.656, 0.3022], ["O", 0.7485, 0.9706, 0.5352], ["Zr", 0.5744, 0.1346, 0.3807], ["Ga", 0.6882, 0.4113, 0.6962], ["O", 0.633, 0.7636, 0.6727], ["Ga", 0.1492, 0.1793, 0.2868], ["Zr", 0.7744, 0.6653, 0.4212], ["O", 0.5609, 0.0355, 0.5733], ["O", 0.4856, 0.4109, 0.5291], ["O", 0.7861, 0.3013, 0.3528], ["O", 0.3976, 0.5309, 0.3237], ["O", 0.4208, 0.4132, 0.7522], ["O", 0.2452, 0.8294, 0.5096], ["O", 0.7238, 0.2159, 0.8005], ["O", 0.3345, 0.2774, 0.2753], ["Zr", 0.4279, 0.5567, 0.5255], ["Zr", 0.5145, 0.4966, 0.834], ["O", 0.9535, 0.2925, 0.585], ["Zr", 0.2483, 0.5611, 0.792], ["O", 0.2579, 0.3476, 0.4068], ["O", 0.3786, 0.1106, 0.519], ["O", 0.6925, 0.4586, 0.4641], ["Ga", 0.8933, 0.6895, 0.7664], ["Ga", 0.535, 0.2778, 0.4929], ["O", 0.1249, 0.0985, 0.4707], ["O", 0.8748, 0.6358, 0.6071], ["O", 0.8768, 0.9094, 0.6191], ["Zr", 0.3309, 0.2109, 0.7132], ["O", 0.7143, 0.0266, 0.6565], ["O", 0.333, 0.7217, 0.3824], ["Zr", 0.4066, 0.3406, 0.3545], ["O", 0.4706, 0.9616, 0.776], ["O", 0.3842, 0.006, 0.8712], ["O", 0.4386, 0.2174, 0.4169], ["O", 0.3889, 0.9599, 0.4118], ["O", 0.0534, 0.0068, 0.2517], ["Ga", 0.7745, 0.7185, 0.6454], ["O", 0.0957, 0.5209, 0.3157], ["O", 0.536, 0.2563, 0.7276], ["O", 0.2667, 0.566, 0.4712], ["Zr", 0.6652, 0.8691, 0.4545], ["Zr", 0.2466, 0.674, 0.6545], ["O", 0.9219, 0.0214, 0.3484], ["Ga", 0.9475, 0.3503, 0.2935], ["Zr", 0.766, 0.4781, 0.3085], ["O", 0.6415, 0.6807, 0.5701], ["O", 0.6258, 0.6373, 0.8925], ["H", 0.5071, 0.2298, 0.2777], ["H", 0.1079, 0.0009, 0.2201], ["H", 0.6559, 0.5207, 0.2095], ["H", 0.7811, 0.1678, 0.2312], ["H", 0.712, 0.7402, 0.7845], ["H", 0.3461, 0.0384, 0.9009], ["H", 0.7175, 0.7103, 0.9037], ["H", 0.3168, 0.7335, 0.887]]}, "structure_after_r2scan": {"lattice_angstrom": [[11.0, 0.0, 0.0], [-5.5, 9.526, 0.0], [0.0, 0.0, 23.301]], "sites_fractional": [["Mo", 0.1915, 0.6483, 0.0634], ["S", 0.8587, 0.3144, 0.9949], ["S", 0.8592, 0.3149, 0.1291], ["Mo", 0.3588, 0.9814, 0.0632], ["S", 0.0261, 0.6485, 0.9956], ["S", 0.0241, 0.6474, 0.1302], ["Mo", 0.1921, 0.1489, 0.0624], ["S", 0.8583, 0.8151, 0.9961], ["S", 0.8573, 0.8138, 0.13], ["Mo", 0.358, 0.4815, 0.063], ["S", 0.0248, 0.1479, 0.9956], ["S", 0.0259, 0.1496, 0.1296], ["Mo", 0.5249, 0.8149, 0.0643], ["S", 0.1921, 0.4825, 0.9958], ["S", 0.191, 0.4808, 0.1302], ["Mo", 0.5243, 0.314, 0.0619], ["S", 0.192, 0.9812, 0.996], ["S", 0.1911, 0.9817, 0.1296], ["Mo", 0.6907, 0.6481, 0.0625], ["S", 0.3583, 0.3159, 0.995], ["S", 0.359, 0.3148, 0.1295], ["Mo", 0.8585, 0.9817, 0.0631], ["S", 0.5232, 0.6494, 0.9969], ["S", 0.5245, 0.6468, 0.1307], ["Mo", 0.6923, 0.1482, 0.0625], ["S", 0.359, 0.8145, 0.9966], ["S", 0.3578, 0.8149, 0.1309], ["Mo", 0.8597, 0.4812, 0.0622], ["S", 0.525, 0.1473, 0.9957], ["S", 0.5258, 0.1489, 0.1298], ["Mo", 0.0244, 0.8139, 0.0628], ["S", 0.6922, 0.4814, 0.9954], ["S", 0.6921, 0.4799, 0.1275], ["Mo", 0.0252, 0.3149, 0.0623], ["S", 0.6911, 0.9801, 0.9961], ["S", 0.6928, 0.9828, 0.1303], ["Zr", 0.5235, 0.1691, 0.81], ["O", 0.4814, 0.7931, 0.5122], ["O", 0.7047, 0.658, 0.7799], ["Zr", 0.0378, 0.6956, 0.5492], ["Zr", 0.8802, 0.0165, 0.7011], ["O", 0.8297, 0.7187, 0.3246], ["Zr", 0.2409, 0.8716, 0.8005], ["Zr", 0.5997, 0.8579, 0.596], ["O", 0.6509, 0.7924, 0.3693], ["O", 0.3179, 0.0856, 0.6428], ["Zr", 0.1339, 0.3005, 0.6377], ["O", 0.9627, 0.2274, 0.7068], ["Zr", 0.094, 0.9598, 0.6345], ["O", 0.8455, 0.8804, 0.455], ["O", 0.0582, 0.8394, 0.413], ["O", 0.053, 0.4311, 0.8032], ["Zr", 0.0361, 0.8753, 0.3312], ["O", 0.1136, 0.1123, 0.6971], ["O", 0.8689, 0.6794, 0.5011], ["O", 0.8439, 0.4251, 0.2507], ["O", 0.0255, 0.3814, 0.42], ["O", 0.5437, 0.2694, 0.313], ["O", 0.6408, 0.5305, 0.6621], ["O", 0.6031, 0.5079, 0.3626], ["O", 0.8154, 0.1593, 0.2612], ["O", 0.7521, 0.9484, 0.7659], ["O", 0.2115, 0.721, 0.7397], ["O", 0.099, 0.1332, 0.5905], ["O", 0.8667, 0.5542, 0.3859], ["O", 0.4086, 0.641, 0.6118], ["O", 0.5093, 0.9933, 0.3107], ["O", 0.6852, 0.344, 0.5726], ["O", 0.5854, 0.6478, 0.4622], ["O", 0.129, 0.5826, 0.5857], ["O", 0.518, 0.3248, 0.8511], ["Ga", 0.33, 0.8634, 0.3363], ["Zr", 0.0759, 0.4036, 0.5145], ["O", 0.435, 0.8649, 0.6506], ["O", 0.9563, 0.4983, 0.505], ["Zr", 0.4638, 0.5563, 0.6856], ["O", 0.1751, 0.8196, 0.6235], ["O", 0.266, 0.7227, 0.8501], ["O", 0.6398, 0.8318, 0.2588], ["O", 0.2228, 0.4952, 0.6959], ["Zr", 0.7531, 0.2186, 0.6015], ["O", 0.8461, 0.5156, 0.7489], ["O", 0.04, 0.798, 0.8118], ["Zr", 0.8874, 0.3367, 0.7554], ["Ga", 0.326, 0.7518, 0.4637], ["O", 0.4493, 0.6897, 0.7474], ["O", 0.0835, 0.9151, 0.5458], ["Zr", 0.22, 0.0002, 0.4562], ["O", 0.9249, 0.8231, 0.7033], ["O", 0.3404, 0.3565, 0.6513], ["O", 0.3514, 0.5154, 0.8482], ["O", 0.0745, 0.2918, 0.3144], ["Zr", 0.7035, 0.5336, 0.5499], ["Zr", 0.5655, 0.8971, 0.7284], ["O", 0.6314, 0.0046, 0.4055], ["Zr", 0.2136, 0.5075, 0.3649], ["O", 0.9624, 0.1922, 0.4889], ["Zr", 0.9522, 0.0141, 0.5269], ["Zr", 0.0402, 0.1857, 0.4054], ["Zr", 0.6965, 0.979, 0.3189], ["O", 0.2297, 0.403, 0.5605], ["O", 0.301, 0.0752, 0.7745], ["O", 0.6482, 0.2214, 0.4596], ["Zr", 0.369, 0.9842, 0.5828], ["O", 0.6397, 0.5274, 0.2506], ["Zr", 0.8356, 0.394, 0.4343], ["O", 0.7843, 0.3211, 0.6755], ["O", 0.1423, 0.0873, 0.3556], ["O", 0.1803, 0.8442, 0.2982], ["Zr", 0.6005, 0.6632, 0.3017], ["O", 0.7447, 0.9707, 0.5344], ["Zr", 0.5512, 0.1354, 0.3829], ["Ga", 0.6968, 0.4193, 0.6972], ["O", 0.6415, 0.7744, 0.6735], ["Ga", 0.1327, 0.174, 0.2845], ["Zr", 0.7697, 0.6657, 0.4224], ["O", 0.5699, 0.0445, 0.5754], ["O", 0.483, 0.4112, 0.5327], ["O", 0.7718, 0.2935, 0.3547], ["O", 0.3932, 0.5361, 0.3202], ["O", 0.4249, 0.4208, 0.7531], ["O", 0.2437, 0.83, 0.5074], ["O", 0.7258, 0.2206, 0.8027], ["O", 0.3194, 0.2703, 0.2739], ["Zr", 0.4262, 0.5582, 0.529], ["Zr", 0.521, 0.5018, 0.8348], ["O", 0.9595, 0.2917, 0.5902], ["Zr", 0.251, 0.5686, 0.792], ["O", 0.2499, 0.3512, 0.4013], ["O", 0.38, 0.1119, 0.5205], ["O", 0.6847, 0.4593, 0.4658], ["Ga", 0.8933, 0.6989, 0.7655], ["Ga", 0.517, 0.2838, 0.488], ["O", 0.1169, 0.1018, 0.4664], ["O", 0.8811, 0.6492, 0.6081], ["O", 0.8818, 0.92, 0.6168], ["Zr", 0.3395, 0.2181, 0.7123], ["O", 0.7158, 0.0304, 0.6592], ["O", 0.323, 0.7242, 0.3845], ["Zr", 0.3987, 0.3467, 0.3507], ["O", 0.468, 0.9679, 0.7748], ["O", 0.3815, 0.0105, 0.8705], ["O", 0.42, 0.2233, 0.4168], ["O", 0.3548, 0.9687, 0.404], ["O", 0.0243, 0.9972, 0.2523], ["Ga", 0.7785, 0.7273, 0.644], ["O", 0.0817, 0.5215, 0.3153], ["O", 0.5424, 0.2637, 0.7283], ["O", 0.2652, 0.5614, 0.4736], ["Zr", 0.6569, 0.8671, 0.4541], ["Zr", 0.2463, 0.6752, 0.6547], ["O", 0.8806, 0.0512, 0.3572], ["Ga", 0.9347, 0.3455, 0.2927], ["Zr", 0.7547, 0.4736, 0.3096], ["O", 0.6419, 0.6819, 0.5726], ["O", 0.6497, 0.6318, 0.893], ["H", 0.4972, 0.2262, 0.2773], ["H", 0.0616, 0.9832, 0.2169], ["H", 0.649, 0.5131, 0.2101], ["H", 0.76, 0.1707, 0.2317], ["H", 0.7103, 0.7493, 0.7828], ["H", 0.343, 0.0449, 0.8993], ["H", 0.7407, 0.7117, 0.8997], ["H", 0.3167, 0.7443, 0.8858]]}, "definitions": "The barrier for holes is the channel's valence edge less the insulator's, and that for electrons is the insulator's conduction edge less the channel's. By our own rule, the glass's valence edge passes over one filled level for every 20 anions, which in oxides usually puts it 0.2 to 0.7 eV under the highest, and with nitrogen can put it further. Its conduction edge passes over up to as many empty levels that are spread over fewer than ten atoms.", "run_times": ["r²SCAN and HSE06 on the channel in our DFT code, 2 runs (3 to 12 atoms): 8 to 30 s each on 16 vCPUs (AMD EPYC, Intel Xeon).", "melt, quench and vibrations of the glass with PET-MAD, 6 runs (116 atoms): 1,118 to 2,377 s each on 4 vCPUs (AMD EPYC, Intel Xeon).", "r²SCAN relaxation of the glass in our DFT code, 6 runs (116 atoms): 289 to 874 s each on 16 vCPUs (AMD EPYC, Intel Xeon).", "levels of the glass in our DFT code, once with HSE06 and twice with dielectric-dependent PBE0, 6 runs (116 atoms): 383 to 644 s each on 16 vCPUs (AMD EPYC, Intel Xeon).", "melt and quench of the film with PET-MAD, 16 runs (128 atoms): 2,256 to 2,701 s each on 4 vCPUs (AMD EPYC).", "relaxation of the sheet on the film with PET-MAD and D3, 16 runs (164 atoms): 298 to 764 s each on 4 vCPUs (AMD EPYC).", "r²SCAN+rVV10 relaxation of the stack in our DFT code, 16 runs (164 atoms): 52 to 127 s each on 16 vCPUs (AMD EPYC)."]}